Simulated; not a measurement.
{"formula": "MgZnSe2", "space_group": "Pna2_1", "property": "band gap under pressure", "method": {"name": "r²SCAN+rVV10, from cells of slightly less and more volume with the shape and atoms relaxed, at 0 K", "program": "dft", "known_error": "In our tests of r²SCAN on nine mostly stiff crystals without moments, the gap's dE/d ln V was on average 1.0 eV from the measured one and its dE/dP 7 meV per GPa, though a soft crystal's error per GPa can be many times that."}, "notes": ["The remaining notes are on the crystal's structure and ground state.", "The gap in r²SCAN+rVV10 is typically 20 to 30% too narrow, by our tests."], "values": {"gap_slope_with_pressure_meV_per_GPa": 78.3, "gap_slope_with_log_volume_eV": -4.57, "least_direct_gap_slope_with_log_volume_eV": -4.57, "hydrostatic_bulk_modulus_GPa": 58.4}, "structure": {"cell": {"a": 7.081, "b": 8.201, "c": 6.677}, "sites": [["Mg", "4a", 0.0867, 0.1235, 0], ["Zn", "4a", 0.0802, 0.6258, 0.0021], ["Se", "4a", 0.0743, 0.6182, 0.3691], ["Se", "4a", 0.0912, 0.1324, 0.3847]], "relaxed_in": "r²SCAN+rVV10", "starting_structure": "a calculated one from the Alexandria database"}, "ground_state": {"method": "r²SCAN+rVV10", "program": "dft", "energy_above_hull_meV_per_atom": 24, "band_gap_eV": 2.65, "magnetic_order": "none"}, "notes_on_the_results": {"notes": ["With 2% less and more volume (steps of 0.02 in ln V), and the shape and atoms relaxed, the pressure changes by +1.22 and −1.12 GPa, which is a bulk modulus of 58.4 GPa. Each 1% of volume changes a by 0.34%, b by 0.34% and c by 0.32%.", "The r²SCAN+rVV10 gap changes by +92 meV when squeezed and by −91 meV when stretched, so dE/d ln V is −4.57 eV and dE/dP is 78.3 meV per GPa.", "The gap stays direct, so the least direct gap has nearly the same slope."]}, "run_times": {"this_property": ["r²SCAN+rVV10 relaxation in a fixed cell, 6 runs (16 atoms, 96 k-points): from 19 s (2 steps) to 35 s (3 steps) on 16 vCPUs (AMD EPYC), summing to 2.7 min.", "r²SCAN+rVV10 single point with band energies, 3 runs (16 atoms, 36 k-points, bands at 30 k-points): 14 to 15 s each on 16 vCPUs (AMD EPYC), summing to 44 s.", "Together these used 55 vCPU-minutes."]}}